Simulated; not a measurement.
{"material": "amorphous SiO₂/largely crystalline HfO₂ with an oxide layer of Ga, at 10.9×10¹⁴ cations/cm²", "family": "thinner and thicker dipole layers between amorphous silica and largely crystalline hafnia", "design": {"dopant": "Ga", "codopant": null, "share": 50, "cations": 12}, "added_cations_1e14_per_cm2": {"Ga": 10.88}, "method": "Learned potentials made this structure. NEP89 quenched the two films, and PET-MAD relaxed them, and then, with every mass set to 25 u, melted the middle of the stack at 5000 K, held it at 3200 K for 4.5 ps, cooled it to 1400 K in 9 ps and then to 100 K, and relaxed it. r²SCAN at 500 eV (PAW, Γ point, dipole correction) then relaxed it for up to 12 steps, towards 0.12 eV/Å. Atoms tagged 0 stayed where the potentials put them, and those tagged 2 moved as one body. The undoped stacks' and crystalline oxides' values were calculated beforehand in the DFT code, with the same PAW files. A threshold shift is the vacuum step of a blank, which is the same stack with a layer of HfO₂, less this stack's. The blank's layer has as many cations as this one. What HSE06 adds to the blank is taken from a blank with eight. No cell was tested for whether bonds still join the silica to the hafnia.", "check_against_measurements": "At this dose the method failed its check. With La, Al and Y, mean shifts from the blank were 0.37 V off, where predicting no shift gives 0.29, though the three came out in the measured order. From the stack with no layer, which wasn't the check's zero, they were 0.20 V off. The measured values were interpolated or scaled from other doses, and the other elements and quantities are unchecked at this one. No measured shift was compared for Ga.", "limits": "There is no silicon channel, gate metal or fixed charge, and the layer was put at the interface by hand. The potentials have no explicit long-range electrostatics. PET-MAD's energies favour large dipoles more than r²SCAN's do, so it probably exaggerates differences between layers. The slab's free faces can set its gap. The melt's height is fixed by an assumed volume for each oxide, which the added thickness mostly repeats.", "note": "This is one small glass. Its step scatters from glass to glass by 0.6 to 1.2 V, depending on the layer, so only the mean of many is a prediction. A state's shares are as the DFT code divides it among the atoms, and another division would give other shares.", "zero_of_the_shifts": "The blank only adds HfO₂ to HfO₂, which should shift nothing, yet its vacuum step lies 0.41 ± 0.05 V from that of the stack with no layer, for an unknown cause. So the zero of these shifts is unsure by about that much, and those from the blank were mostly more negative than the measured ones.", "threshold_shift_of_all_cells_V": {"mean": 0.132, "standard_error": 0.076, "cells": 128, "mean_from_the_stack_with_no_layer": 0.542}, "r2SCAN": {"vacuum_step_hafnia_less_silica_eV": -2.107, "slab_gap_eV": 3.405, "highest_filled_state_shares": {"O": 0.96, "Si": 0.01, "Hf": 0.01, "Ga": 0.02}, "lowest_empty_state_shares": {"O": 0.56, "Si": 0.03, "Hf": 0.05, "Ga": 0.37}, "threshold_shift_V": 0.964, "largest_force_left_eV_per_angstrom": 0.111, "dopants": {"Ga": {"effective_coordination_number": 4.01, "oxygen_bond_angstrom": 1.878, "share_of_its_oxygens_on_Si": 0.38, "share_of_its_oxygens_on_Hf": 0.47}}, "Si_O_Si_bridges": 41, "oxygens_on_one_Si": 14, "O_O_bonds": 0}, "structure_from_the_learned_potentials": {"cell_angstrom": [10.5, 10.5, 30.0], "elements": "O O O O O O Si O Si Si Si O O O O O Si Si Si O O O O O O Si Si Si O O O Si O O O O Si O O O O Si O O O O Si Si O O Si Si O O Si O O O O O Si Si Si Si O O O Si O O O Si O O Hf O O Hf O Hf O O O Hf O Hf O O O O Hf O Hf Hf Hf Hf O O O O O O Hf O O O Hf O Hf O O O O Hf O O Hf Hf O O O Hf O O Hf O Hf O O O Hf Hf O O O Hf Hf O O O O Hf O O O Ga Ga O O Ga O Ga O Ga Ga Ga O O O Ga Ga O O Ga O O Ga O Ga O O O O O", "tags": "101110011011010001010010011000100001011110010000100011110011111001010101211122122221221112212111211211222111121122221212211221122111221221112221111111111111111111111111111111", "positions_angstrom": [[8.122, 2.63, 10.019], [5.072, 6.774, 6.672], [6.254, 5.062, 9.122], [8.06, 4.186, 11.999], [0.999, 8.128, 12.134], [7.881, 7.636, 6.335], [1.552, 8.604, 6.677], [6.483, 9.934, 12.213], [4.688, 5.114, 9.702], [4.148, 9.952, 6.51], [7.91, 10.356, 11.62], [5.029, 6.598, 10.408], [2.979, 3.093, 6.579], [6.056, 2.354, 11.375], [3.766, 5.393, 8.402], [9.77, 1.144, 8.767], [4.413, 2.364, 6.811], [5.469, 9.488, 13.438], [8.202, 1.289, 9.17], [4.138, 3.894, 10.63], [1.189, 4.68, 8.161], [5.832, 3.13, 6.503], [1.01, 0.09, 12.741], [2.469, 7.542, 7.542], [9.342, 5.638, 5.614], [0.915, 6.55, 11.802], [4.45, 2.433, 11.382], [9.357, 4.074, 6.06], [6.7, 7.83, 8.526], [0.802, 9.751, 7.541], [1.147, 6.418, 10.18], [0.252, 5.694, 9.022], [4.373, 0.968, 5.962], [9.897, 6.681, 8.022], [2.63, 5.498, 6.079], [7.77, 6.575, 10.696], [3.447, 0.871, 8.964], [8.376, 1.354, 12.222], [0.654, 9.888, 10.156], [6.054, 3.642, 15.919], [9.903, 6.051, 12.175], [7.42, 2.819, 6.783], [1.883, 1.278, 8.781], [0.296, 6.864, 19.695], [0.444, 3.66, 5.972], [4.423, 2.023, 8.399], [1.805, 4.212, 6.704], [0.62, 0.262, 8.78], [2.732, 1.054, 15.058], [3.784, 10.035, 8.102], [9.432, 7.019, 6.481], [6.34, 7.835, 6.949], [5.526, 0.139, 14.597], [9.635, 4.88, 9.886], [6.524, 6.623, 9.666], [1.995, 5.748, 12.68], [8.34, 2.939, 5.374], [7.462, 1.465, 7.716], [1.455, 9.161, 15.152], [3.785, 1.139, 10.577], [5.271, 5.073, 15.833], [8.806, 5.395, 11.178], [2.1, 8.147, 16.339], [3.541, 6.37, 7.127], [8.438, 3.956, 7.458], [7.681, 0.02, 10.015], [2.795, 9.296, 5.805], [7.602, 2.698, 11.55], [5.598, 9.187, 6.385], [9.209, 9.429, 11.882], [0.24, 7.899, 5.938], [0.34, 9.54, 11.703], [7.69, 3.156, 22.607], [8.804, 8.399, 20.815], [9.945, 4.98, 19.069], [8.902, 7.341, 15.672], [7.689, 10.157, 22.608], [3.851, 1.402, 23.105], [9.285, 2.897, 19.031], [1.186, 6.651, 24.2], [7.733, 1.404, 24.565], [10.218, 6.653, 22.806], [10.217, 3.153, 22.808], [7.7, 3.036, 20.467], [2.48, 4.902, 24.576], [1.186, 3.151, 24.2], [2.371, 6.626, 15.754], [1.169, 1.664, 20.151], [8.821, 1.374, 21.016], [7.733, 4.904, 24.563], [6.44, 3.151, 24.194], [6.312, 5.03, 20.377], [9.103, 4.902, 23.092], [2.385, 3.188, 20.56], [4.924, 1.531, 19.064], [7.286, 10.136, 20.61], [0.04, 1.402, 24.62], [5.6, 7.036, 18.774], [7.893, 1.506, 16.52], [5.294, 1.401, 24.626], [2.008, 3.97, 15.401], [6.22, 8.477, 20.878], [1.186, 10.151, 24.2], [0.039, 4.903, 24.622], [2.44, 6.655, 22.618], [5.983, 10.194, 18.658], [4.71, 5.175, 19.16], [8.805, 4.855, 20.855], [5.115, 2.046, 14.727], [10.216, 10.152, 22.809], [1.028, 4.62, 20.465], [3.633, 1.389, 20.984], [4.964, 10.152, 22.813], [6.44, 6.651, 24.194], [2.481, 1.405, 24.577], [5.293, 8.401, 24.625], [2.075, 6.533, 20.515], [9.103, 1.402, 23.093], [0.574, 9.839, 19.651], [2.438, 3.156, 22.617], [7.691, 6.656, 22.607], [7.26, 6.876, 20.457], [2.975, 8.385, 20.821], [2.481, 8.404, 24.574], [3.852, 8.402, 23.103], [3.33, 0.164, 18.783], [9.93, 8.451, 18.765], [5.293, 4.902, 24.625], [7.732, 8.403, 24.562], [1.294, 1.392, 17.27], [2.356, 10.275, 20.479], [10.296, 1.137, 18.799], [0.039, 8.401, 24.622], [4.964, 3.152, 22.813], [6.486, 2.963, 18.689], [6.44, 10.151, 24.195], [9.104, 8.402, 23.092], [3.767, 3.26, 19.104], [6.299, 6.254, 16.142], [2.93, 6.185, 18.766], [4.965, 6.651, 22.811], [3.851, 4.901, 23.104], [2.438, 10.158, 22.618], [3.592, 5.03, 20.975], [1.015, 8.056, 17.497], [10.291, 10.052, 15.414], [2.329, 5.222, 17.098], [4.084, 2.361, 12.972], [6.95, 2.328, 14.007], [8.0, 6.296, 16.825], [3.536, 8.936, 16.778], [5.3, 8.582, 17.796], [3.896, 9.354, 13.065], [1.291, 2.289, 15.579], [7.572, 8.373, 15.014], [2.671, 5.306, 14.248], [6.272, 1.434, 20.634], [10.248, 1.447, 14.934], [6.139, 8.13, 13.979], [7.634, 10.385, 17.372], [8.35, 1.345, 14.526], [8.594, 9.96, 14.611], [4.615, 1.536, 16.892], [2.472, 10.213, 13.734], [8.53, 4.618, 17.316], [8.47, 6.849, 18.631], [3.074, 0.49, 16.932], [0.821, 4.562, 17.756], [7.407, 3.19, 17.118], [6.818, 8.893, 16.695], [4.213, 4.955, 17.085], [9.736, 9.976, 17.151], [4.46, 5.047, 14.446], [8.544, 10.299, 19.018]]}, "structure_after_r2SCAN": {"cell_angstrom": [10.5, 10.5, 30.0], "elements": "O O O O O O Si O Si Si Si O O O O O Si Si Si O O O O O O Si Si Si O O O Si O O O O Si O O O O Si O O O O Si Si O O Si Si O O Si O O O O O Si Si Si Si O O O Si O O O Si O O Hf O O Hf O Hf O O O Hf O Hf O O O O Hf O Hf Hf Hf Hf O O O O O O Hf O O O Hf O Hf O O O O Hf O O Hf Hf O O O Hf O O Hf O Hf O O O Hf Hf O O O Hf Hf O O O O Hf O O O Ga Ga O O Ga O Ga O Ga Ga Ga O O O Ga Ga O O Ga O O Ga O Ga O O O O O", "tags": "101110011011010001010010011000100001011110010000100011110011111001010101211122122221221112212111211211222111121122221212211221122111221221112221111111111111111111111111111111", "positions_angstrom": [[8.109, 2.626, 10.027], [5.072, 6.774, 6.672], [6.257, 5.078, 9.12], [8.022, 4.228, 11.96], [0.923, 8.198, 12.146], [7.881, 7.636, 6.335], [1.552, 8.604, 6.677], [6.385, 10.024, 12.151], [4.691, 5.15, 9.692], [4.148, 9.952, 6.51], [7.84, 10.391, 11.603], [5.03, 6.625, 10.401], [2.979, 3.093, 6.579], [5.999, 2.385, 11.284], [3.766, 5.393, 8.402], [9.77, 1.144, 8.767], [4.413, 2.364, 6.811], [5.322, 9.666, 13.358], [8.202, 1.289, 9.17], [4.096, 3.941, 10.588], [1.189, 4.68, 8.161], [5.832, 3.13, 6.503], [0.851, 0.209, 12.67], [2.469, 7.542, 7.542], [9.342, 5.638, 5.614], [0.861, 6.635, 11.752], [4.399, 2.487, 11.316], [9.357, 4.074, 6.06], [6.7, 7.83, 8.526], [0.802, 9.751, 7.541], [1.102, 6.507, 10.14], [0.252, 5.694, 9.022], [4.373, 0.968, 5.962], [9.897, 6.681, 8.022], [2.63, 5.498, 6.079], [7.774, 6.609, 10.676], [3.447, 0.871, 8.964], [8.308, 1.39, 12.213], [0.612, 9.873, 10.138], [5.957, 3.873, 15.755], [9.874, 6.095, 12.158], [7.42, 2.819, 6.783], [1.883, 1.278, 8.781], [0.101, 7.188, 19.558], [0.444, 3.66, 5.972], [4.423, 2.023, 8.399], [1.805, 4.212, 6.704], [0.62, 0.262, 8.78], [2.573, 1.287, 14.919], [3.784, 10.035, 8.102], [9.432, 7.019, 6.481], [6.34, 7.835, 6.949], [5.41, 0.35, 14.485], [9.646, 4.877, 9.894], [6.521, 6.637, 9.662], [1.972, 5.818, 12.556], [8.34, 2.939, 5.374], [7.462, 1.465, 7.716], [1.324, 9.395, 15.043], [3.754, 1.155, 10.572], [5.158, 5.292, 15.682], [8.794, 5.423, 11.157], [1.961, 8.383, 16.227], [3.541, 6.37, 7.127], [8.438, 3.956, 7.458], [7.658, 0.026, 9.997], [2.795, 9.296, 5.805], [7.531, 2.741, 11.539], [5.598, 9.187, 6.385], [9.121, 9.444, 11.871], [0.24, 7.899, 5.938], [0.244, 9.585, 11.678], [7.418, 3.49, 22.425], [8.561, 8.73, 20.632], [9.758, 5.301, 18.92], [8.775, 7.605, 15.526], [7.418, 10.491, 22.426], [3.58, 1.736, 22.922], [9.045, 3.184, 18.852], [0.914, 6.985, 24.018], [7.462, 1.738, 24.383], [9.946, 6.987, 22.624], [9.945, 3.487, 22.626], [7.468, 3.373, 20.292], [2.209, 5.236, 24.394], [0.915, 3.485, 24.018], [2.238, 6.867, 15.631], [0.946, 1.986, 19.949], [8.565, 1.702, 20.856], [7.462, 5.238, 24.381], [6.169, 3.485, 24.012], [6.11, 5.338, 20.256], [8.832, 5.236, 22.91], [2.149, 3.506, 20.379], [4.7, 1.858, 18.883], [7.062, 10.464, 20.419], [-0.232, 1.736, 24.438], [5.439, 7.307, 18.626], [7.723, 1.779, 16.372], [5.022, 1.735, 24.444], [1.859, 4.2, 15.304], [5.993, 8.812, 20.689], [0.915, 10.485, 24.018], [-0.232, 5.237, 24.44], [2.168, 6.989, 22.436], [5.787, 10.507, 18.481], [4.547, 5.422, 18.992], [8.593, 5.169, 20.681], [5.03, 2.264, 14.611], [9.944, 10.485, 22.627], [0.815, 4.952, 20.315], [3.397, 1.721, 20.803], [4.693, 10.486, 22.631], [6.168, 6.984, 24.011], [2.209, 1.739, 24.395], [5.021, 8.734, 24.443], [1.897, 6.855, 20.313], [8.832, 1.736, 22.91], [0.351, 10.157, 19.497], [2.167, 3.49, 22.435], [7.419, 6.99, 22.425], [7.029, 7.204, 20.269], [2.774, 8.711, 20.653], [2.21, 8.738, 24.392], [3.581, 8.735, 22.921], [3.131, 0.461, 18.616], [9.743, 8.756, 18.593], [5.022, 5.235, 24.443], [7.461, 8.737, 24.38], [1.13, 1.665, 17.118], [2.129, 10.594, 20.298], [10.095, 1.439, 18.594], [-0.233, 8.734, 24.44], [4.693, 3.486, 22.631], [6.222, 3.37, 18.513], [6.169, 10.484, 24.012], [8.832, 8.736, 22.91], [3.512, 3.557, 18.905], [6.161, 6.483, 16.013], [2.776, 6.466, 18.581], [4.693, 6.985, 22.629], [3.58, 5.235, 22.922], [2.167, 10.492, 22.436], [3.384, 5.332, 20.792], [0.872, 8.33, 17.381], [10.15, 10.272, 15.258], [2.186, 5.452, 16.969], [3.992, 2.484, 12.89], [6.843, 2.552, 13.806], [7.859, 6.566, 16.667], [3.391, 9.188, 16.652], [5.137, 8.863, 17.658], [3.759, 9.559, 12.96], [1.14, 2.522, 15.427], [7.421, 8.614, 14.891], [2.572, 5.508, 14.166], [6.042, 1.767, 20.43], [10.106, 1.673, 14.787], [5.94, 8.303, 13.944], [7.448, 10.666, 17.21], [8.235, 1.568, 14.363], [8.433, 10.192, 14.504], [4.443, 1.807, 16.727], [2.348, 10.42, 13.631], [8.384, 4.901, 17.173], [8.295, 7.147, 18.463], [2.909, 0.738, 16.766], [0.654, 4.859, 17.638], [7.282, 3.463, 16.996], [6.675, 9.138, 16.58], [4.084, 5.189, 16.92], [9.585, 10.25, 16.997], [4.351, 5.236, 14.301], [8.351, 10.631, 18.848]]}, "run_times": ["melt and quench of 2 cells with the learned potential PET-MAD, 64 runs (174 atoms): 2,351 to 6,699 s each on 4 vCPUs (AMD EPYC, Intel Xeon).", "r²SCAN relaxation, 128 runs (174 atoms): 99 to 1,350 s each on 16 vCPUs (AMD EPYC, Intel Xeon).", "HSE06 single point, 4 runs (174 atoms): 418 to 975 s each on 16 vCPUs (AMD EPYC, Intel Xeon)."]}